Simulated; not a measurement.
{"formula": "Ba2CeFeO6", "space_group": "Fm-3m", "property": "Bader charges", "method": {"name": "r²SCAN+U (U = 1 eV on Ce and 2.5 eV on Fe), with Bader's analysis of the density", "program": "our DFT code", "known_error": "In our tests on over 100 crystals, our DFT code's and VASP's mean charges of an element differed by 0.01 e in the median, and by about 0.3 e at most, in perchlorates, where our DFT code's match a calculation with all the electrons."}, "notes": ["A Bader charge is not an oxidation state: in a salt it's usually smaller, and in an alloy it also counts how the atoms share the space.", "Our own script averages the atoms' charges, and gives any maximum of the density on a bond between two like atoms of a non-metal or metalloid to those atoms.", "Electrons between the atoms, as in an electride, count as an atom's unless the density has a maximum there.", "The remaining notes are on the crystal's structure and ground state.", "r²SCAN+U can choose the wrong magnetic order, or give one to a crystal that really has none."], "caution": "The crystal's structure or ground state is in some doubt; see the notes after the results.", "structure": {"cell": {"a": 8.362}, "sites": [["Ba", "8c", 0.25, 0.25, 0.25], ["Ce", "4a", 0, 0, 0], ["Fe", "4b", 0.5, 0.5, 0.5], ["O", "24e", 0.2641, 0, 0]], "relaxed_in": "r²SCAN+U (U = 1 eV on Ce and 2.5 eV on Fe)", "starting_structure": "a calculated one from the Alexandria database"}, "values": {"mean_charges_e": {"Ba": 1.59, "Ce": 2.29, "Fe": 1.96, "O": -1.24}, "mean_basin_volumes_Å3": {"Ba": 22.4, "Ce": 14.6, "Fe": 7.1, "O": 13.3}}, "ground_state": {"method": "r²SCAN+U", "program": "our DFT code", "energy_above_hull_meV_per_atom": 33, "magnetic_order": "ferromagnetic", "kind_of_order_is_decided_in_this_method": false}, "notes_on_the_results": {"notes": ["The remaining notes are on the crystal's structure and ground state.", "The magnetic order is undecided, since the lowest states are too close to rank with confidence.", "The Fe ions lie on a symmetry axis and, by a rough count from the net moment, may have their d level partly filled. Uniform strains that split it led to no clearly lower state, but no run started from a Jahn–Teller distortion that alternates from ion to ion. So r²SCAN+U could have missed a gap that needs such a distortion, or an order of the orbitals or charges.", "The crystal comes out as a metal with its U, which suits insulators: a U favours moments, and an order of charges or orbitals that would open a gap can be missed."]}, "run_times": {"this_property": ["Our DFT code, r²SCAN+U single point with Bader charges (10 atoms, 864 k-points, spin-polarised): 58 s on 4 vCPUs (Intel Xeon)."]}}